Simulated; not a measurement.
{"material": "Mg₅Ga₂ on c-BN(001)", "family": "contacts to nitride semiconductors", "design": {"semiconductor": "c-BN", "face": "(001)", "contact": "Mg5Ga2"}, "name": "Mg₅Ga₂ on c-BN(001)", "semiconductor": "c-BN", "semiconductor_face": "(001)", "contact": "Mg5Ga2", "contact_structure": "relaxed from COD 1522852", "contact_space_group": "Ibam", "spin": "none, so any magnetic order is left out", "terminating_element": null, "segregated_element": null, "method": "Periodic cells of alternating semiconductor and contact, each with two interfaces and its own orientation of the contact, which takes the strain. The learned potential PET-MAD chose each cell's endings and arrangement. Our DFT code then relaxed all but the semiconductor's middle in r²SCAN (PAW, 480 eV). A barrier joins r²SCAN's Fermi level to the bulk's HSE06 band edges through the electrostatic potential in that middle, with spin–orbit coupling in the valence edge. It and the interface energy are means of the cell's two interfaces. The interface energy is against the bulk semiconductor and the strained contact, whose strain energy is the learned potential's, at the chemical potentials given, which are in the middle of any range that is left free, and against the pure element for any added atoms. That with no reservoir has each cell at the potentials that favour it least, of those that the two crystals allow. A relaxation has settled once its forces are under 0.12 eV/Å and the next step promises under 0.03 eV, or once they are under 0.35 eV/Å and two steps have gained under 0.03 eV.", "check_against_measurements": {"summary": "This method failed its comparison with measurements on such contacts. Against published electron barriers of 13 contacts on GaN and AlN, it was 1.16 eV off (root mean square), though studies of n-type and p-type layers differ by more than that among themselves. Within one study, the difference between two contacts was 1.00 eV off, which is worse than the 0.42 eV of predicting none. AlGaN₂, BN, most compounds and interface energies are unchecked. That comparison came before the search was made to favour stoichiometric faces, and a rerun of most of its cases was still worse than predicting none. The calculated gaps of GaN and AlN are 3.15 and 5.61 eV, against a measured 3.43 (Liu et al., MRS Proceedings) and 6.02 (Physical Review B 82, 075208, 2010). So these values are this method's, and aren't known to be a real contact's.", "properties": {}}, "notes": ["with one cell, the barrier is that of the arrangement found, and another search could give a different one", "every interface is clean and at 0 K; the search lets the outer 3 to 4 Å of each crystal mix, which for a reactive metal can take up most or all of the contact, as that may be only 11 Å thick", "the search is short and can miss the lowest arrangement, and the barriers have no image lowering or band bending", "the k-mesh is shifted to leave out the zone's centre, so states at a band's very edge aren't sampled; a negative barrier means that the Fermi level lies in the band, and its size is rough", "VASP supplied the band edges' small steps from the k-mesh to the true extrema, and the spin–orbit shift", "in choosing the cells, any more or less N than a stoichiometric face has was priced at whichever end of the semiconductor's range of chemical potentials favours it least"], "electron_barrier_eV": 3.06, "hole_barrier_eV": 2.73, "hse06_band_gap_eV": 5.78, "interface_energy_J_per_m2": 3.68, "interface_energy_with_no_reservoir_J_per_m2": 3.91, "values_are": "means over the cells", "cells_without_a_result": 0, "barrier_standard_error_eV": 0.27, "barrier_standard_error_is": "from the 0.27 eV by which such a contact's cells usually scatter", "chemical_potentials_against_the_elements_eV": {"B": -1.32, "N": -1.32, "Mg": -0.1, "Ga": -0.25}, "cells": [{"contact_face": "(011)", "contact_strains_percent": [4.0, -2.5], "area_angstrom2": 52.2, "formula": "B71Ga9Mg24N72", "electron_barrier_eV": 3.06, "hole_barrier_eV": 2.73, "interface_energy_J_per_m2": 3.68, "rough_electron_barriers_at_the_semiconductors_upper_and_lower_faces_from_the_field_in_its_middle_eV": [3.27, 2.84], "k_mesh": [4, 4, 1], "largest_force_eV_per_angstrom": 0.292, "relaxation_settled": true, "thickest_mixed_layer_angstrom": 0.4, "contact_atoms": 33, "contact_atoms_over_3.6_angstrom_from_the_semiconductors": 18, "structure_from_the_learned_potential": {"lattice_angstrom": [[-5.11, 5.11, 0.0], [-2.555, -7.665, 0.0], [0.483, 1.119, 29.34]], "species": ["Mg", "Ga", "Mg", "Ga", "Mg", "Mg", "Mg", "Mg", "Ga", "N", "N", "N", "N", "B", "B", "B", "B", "B", "B", "B", "B", "N", "N", "N", "N", "N", "N", "N", "N", "B", "B", "B", "B", "B", "B", "B", "B", "N", "N", "N", "N", "N", "N", "N", "N", "B", "B", "B", "B", "B", "B", "B", "B", "N", "N", "N", "N", "N", "N", "N", "N", "B", "B", "B", "B", "B", "B", "B", "B", "N", "N", "N", "N", "N", "N", "N", "N", "B", "B", "B", "B", "B", "B", "B", "B", "N", "N", "N", "N", "N", "N", "N", "N", "B", "B", "B", "B", "B", "B", "B", "B", "N", "N", "N", "N", "N", "N", "N", "N", "B", "B", "B", "B", "B", "B", "B", "B", "N", "N", "N", "N", "N", "N", "N", "N", "B", "B", "B", "B", "B", "B", "B", "B", "N", "N", "N", "N", "N", "N", "N", "N", "B", "B", "B", "B", "B", "B", "B", "Mg", "N", "N", "N", "N", "Mg", "Mg", "Mg", "Mg", "Ga", "Ga", "Mg", "Mg", "Mg", "Mg", "Ga", "Mg", "Ga", "Mg", "Mg", "Mg", "Mg", "Ga", "Mg", "Ga", "Mg", "Mg", "Mg"], "cartesian_positions_angstrom": [[-1.479, -3.117, -11.504], [-4.911, -0.344, -11.497], [-1.812, 0.07, -10.244], [-4.241, -4.805, -10.079], [-4.135, 4.105, -9.878], [-4.33, 1.318, -9.435], [-3.991, -1.977, -9.224], [-6.768, -0.584, -9.17], [-1.344, -2.269, -8.903], [-1.265, -0.161, -8.222], [-6.316, -2.487, -8.189], [-3.862, -0.127, -8.141], [-3.758, -4.976, -8.142], [-2.542, -0.061, -7.358], [-0.037, -0.027, -7.346], [-5.014, -0.012, -7.208], [-2.614, -5.053, -7.168], [-4.78, -5.092, -7.148], [-5.404, -2.54, -7.099], [-2.216, -2.552, -7.033], [-5.469, 2.54, -7.033], [-2.543, 1.297, -6.39], [-5.111, -3.823, -6.356], [-2.565, -6.386, -6.349], [-5.103, 3.836, -6.319], [-5.124, -1.294, -6.322], [-5.108, 1.252, -6.318], [-2.548, -1.268, -6.284], [-2.536, -3.824, -6.278], [-3.806, 1.287, -5.442], [-3.818, -6.389, -5.421], [-6.422, -1.286, -5.406], [-3.857, 3.81, -5.41], [-3.823, -1.283, -5.408], [-1.273, -1.249, -5.38], [-3.816, -3.81, -5.385], [-6.377, 1.258, -5.364], [-3.824, 2.548, -4.529], [-3.824, 0.008, -4.529], [-3.831, -5.106, -4.522], [-6.398, -2.568, -4.522], [-1.266, 0.016, -4.509], [-6.382, -0.018, -4.496], [-3.844, -2.553, -4.507], [-1.267, -2.548, -4.501], [-2.56, -5.109, -3.597], [-2.554, -2.555, -3.601], [-2.548, 0.008, -3.609], [-5.122, -2.554, -3.603], [-5.095, -0.002, -3.598], [-5.099, 2.555, -3.602], [0.008, -0.003, -3.597], [-5.107, -5.11, -3.612], [-2.555, -3.832, -2.71], [-2.555, -1.278, -2.71], [-2.555, 1.278, -2.71], [-5.11, -1.278, -2.71], [-5.11, 1.278, -2.71], [-5.11, 3.832, -2.71], [-2.555, -6.387, -2.71], [-5.11, -3.832, -2.71], [-6.387, -1.278, -1.807], [-1.278, -3.832, -1.807], [-1.278, -1.278, -1.807], [-3.832, -3.832, -1.807], [-3.832, -1.278, -1.807], [-3.832, 1.278, -1.807], [-6.387, -3.832, -1.807], [-1.278, 1.278, -1.807], [-6.387, 0.0, -0.903], [-1.278, -2.555, -0.903], [-1.278, 0.0, -0.903], [-3.832, -2.555, -0.903], [-3.832, 0.0, -0.903], [-3.832, 2.555, -0.903], [-6.387, -2.555, -0.903], [-3.832, -5.11, -0.903], [-5.11, -2.555, 0.0], [-5.11, 0.0, 0.0], [-5.11, 2.555, 0.0], [-2.555, -5.11, 0.0], [-2.555, -2.555, 0.0], [-2.555, 0.0, 0.0], [-5.11, -5.11, 0.0], [0.0, 0.0, 0.0], [-5.11, -1.278, 0.903], [-5.11, 1.278, 0.903], [-5.11, 3.832, 0.903], [-2.555, -3.832, 0.903], [-2.555, -1.278, 0.903], [-2.555, 1.278, 0.903], [-5.11, -3.832, 0.903], [-2.555, -6.387, 0.903], [-3.832, -3.832, 1.807], [-3.832, -1.278, 1.807], [-3.832, 1.278, 1.807], [-6.387, -1.278, 1.807], [-1.278, -3.832, 1.807], [-1.278, -1.278, 1.807], [-1.278, 1.278, 1.807], [-6.387, -3.832, 1.807], [-3.832, -2.555, 2.71], [-3.832, 0.0, 2.71], [-3.832, 2.555, 2.71], [-6.387, 0.0, 2.71], [-1.278, -2.555, 2.71], [-1.278, 0.0, 2.71], [-3.832, -5.11, 2.71], [-6.387, -2.555, 2.71], [-2.555, -5.096, 3.61], [-2.56, -2.549, 3.615], [-2.562, -0.011, 3.602], [-5.105, -2.554, 3.61], [-5.111, -0.001, 3.603], [-5.111, 2.563, 3.608], [0.013, -0.018, 3.597], [-2.553, 2.566, 3.6], [-2.571, 1.282, 4.49], [-2.548, -6.398, 4.5], [-2.574, -1.281, 4.513], [-5.106, -1.269, 4.508], [-5.102, 3.838, 4.509], [-5.099, -3.833, 4.52], [-5.116, 1.27, 4.511], [-2.565, -3.817, 4.533], [-1.29, 1.232, 5.327], [-6.369, -1.269, 5.381], [-1.292, -1.31, 5.397], [-3.853, 1.291, 5.388], [-6.363, -3.826, 5.42], [-3.833, -1.29, 5.434], [-3.837, -3.798, 5.451], [-1.293, -3.802, 5.45], [-1.224, -2.524, 6.257], [-1.315, -0.016, 6.261], [-6.363, -2.536, 6.312], [-3.854, 0.004, 6.331], [-3.794, 2.581, 6.357], [-3.81, -5.122, 6.352], [-6.429, -0.021, 6.353], [-3.905, -2.561, 6.374], [-2.578, 0.252, 7.046], [-2.56, -5.652, 7.06], [-2.522, 2.261, 7.079], [-5.11, -2.215, 7.147], [-2.543, -7.577, 7.16], [-5.246, 2.654, 7.284], [-5.14, 0.08, 7.366], [-2.407, -2.954, 7.857], [-2.524, 1.228, 8.103], [-5.156, 3.982, 8.095], [-5.37, 1.368, 8.168], [-5.072, -1.227, 8.226], [-3.986, 2.498, 9.209], [-0.98, 0.337, 9.216], [-6.285, 0.035, 9.506], [-3.931, -1.535, 10.051], [-3.758, -4.279, 10.027], [-1.186, -1.379, 11.399], [-5.882, -3.488, 11.683], [-4.658, 1.527, 12.009], [-3.781, -6.278, 11.932], [-2.546, -3.549, 12.495], [-5.927, -0.841, 12.452], [-3.123, -0.687, 13.3], [-2.929, 2.187, 14.076], [-5.352, 3.767, 14.224], [-5.119, -2.658, 14.522], [-2.778, -5.704, 14.666], [-5.184, 0.787, 15.086], [-2.45, -2.742, 15.36], [-2.249, 0.164, 16.109], [-7.134, -2.372, 16.726], [-5.556, -4.669, 16.89], [-4.274, -1.825, 17.252], [-2.094, -4.789, 17.355]]}, "structure_relaxed_in_r2scan": {"lattice_angstrom": [[-5.11, 5.11, 0.0], [-2.555, -7.665, 0.0], [0.494, 0.983, 29.364]], "species": ["Mg", "Ga", "Mg", "Ga", "Mg", "Mg", "Mg", "Mg", "Ga", "N", "N", "N", "N", "B", "B", "B", "B", "B", "B", "B", "B", "N", "N", "N", "N", "N", "N", "N", "N", "B", "B", "B", "B", "B", "B", "B", "B", "N", "N", "N", "N", "N", "N", "N", "N", "B", "B", "B", "B", "B", "B", "B", "B", "N", "N", "N", "N", "N", "N", "N", "N", "B", "B", "B", "B", "B", "B", "B", "B", "N", "N", "N", "N", "N", "N", "N", "N", "B", "B", "B", "B", "B", "B", "B", "B", "N", "N", "N", "N", "N", "N", "N", "N", "B", "B", "B", "B", "B", "B", "B", "B", "N", "N", "N", "N", "N", "N", "N", "N", "B", "B", "B", "B", "B", "B", "B", "B", "N", "N", "N", "N", "N", "N", "N", "N", "B", "B", "B", "B", "B", "B", "B", "B", "N", "N", "N", "N", "N", "N", "N", "N", "B", "B", "B", "B", "B", "B", "B", "Mg", "N", "N", "N", "N", "Mg", "Mg", "Mg", "Mg", "Ga", "Ga", "Mg", "Mg", "Mg", "Mg", "Ga", "Mg", "Ga", "Mg", "Mg", "Mg", "Mg", "Ga", "Mg", "Ga", "Mg", "Mg", "Mg"], "cartesian_positions_angstrom": [[-1.362, -3.066, -11.496], [-4.81, -0.272, -11.43], [-1.794, 0.123, -10.269], [-4.212, -4.761, -10.044], [-4.084, 4.155, -9.911], [-4.302, 1.399, -9.35], [-3.988, -1.912, -9.198], [-6.786, -0.603, -9.159], [-1.338, -2.2, -8.844], [-1.275, -0.17, -8.235], [-6.308, -2.489, -8.192], [-3.891, -0.097, -8.113], [-3.76, -4.99, -8.132], [-2.559, -0.049, -7.358], [-0.029, -0.026, -7.358], [-5.08, -0.013, -7.209], [-2.558, -5.058, -7.177], [-4.821, -5.093, -7.166], [-5.37, -2.542, -7.112], [-2.366, -2.552, -7.101], [-5.341, 2.535, -7.114], [-2.543, 1.294, -6.394], [-5.111, -3.824, -6.351], [-2.565, -6.392, -6.34], [-5.109, 3.824, -6.336], [-5.124, -1.292, -6.307], [-5.12, 1.266, -6.316], [-2.552, -1.277, -6.3], [-2.534, -3.817, -6.281], [-3.813, 1.286, -5.455], [-3.824, -6.4, -5.441], [-6.419, -1.288, -5.413], [-3.855, 3.811, -5.423], [-3.825, -1.278, -5.419], [-1.281, -1.254, -5.407], [-3.819, -3.816, -5.399], [-6.381, 1.271, -5.382], [-3.826, 2.55, -4.526], [-3.83, 0.009, -4.531], [-3.827, -5.112, -4.525], [-6.403, -2.57, -4.513], [-1.28, 0.01, -4.508], [-6.388, -0.009, -4.507], [-3.834, -2.553, -4.513], [-1.272, -2.549, -4.498], [-2.553, -5.112, -3.608], [-2.555, -2.552, -3.604], [-2.561, 0.004, -3.615], [-5.112, -2.556, -3.614], [-5.106, -0.001, -3.614], [-5.106, 2.554, -3.609], [-0.006, -0.0, -3.605], [-5.105, -5.112, -3.619], [-2.555, -3.832, -2.71], [-2.555, -1.278, -2.71], [-2.555, 1.278, -2.71], [-5.11, -1.278, -2.71], [-5.11, 1.278, -2.71], [-5.11, 3.832, -2.71], [-2.555, -6.387, -2.71], [-5.11, -3.832, -2.71], [-6.387, -1.278, -1.807], [-1.278, -3.832, -1.807], [-1.278, -1.278, -1.807], [-3.832, -3.832, -1.807], [-3.832, -1.278, -1.807], [-3.832, 1.278, -1.807], [-6.387, -3.832, -1.807], [-1.278, 1.278, -1.807], [-6.387, 0.0, -0.903], [-1.278, -2.555, -0.903], [-1.278, 0.0, -0.903], [-3.832, -2.555, -0.903], [-3.832, 0.0, -0.903], [-3.832, 2.555, -0.903], [-6.387, -2.555, -0.903], [-3.832, -5.11, -0.903], [-5.11, -2.555, 0.0], [-5.11, 0.0, 0.0], [-5.11, 2.555, 0.0], [-2.555, -5.11, 0.0], [-2.555, -2.555, 0.0], [-2.555, 0.0, 0.0], [-5.11, -5.11, 0.0], [0.0, 0.0, 0.0], [-5.11, -1.278, 0.903], [-5.11, 1.278, 0.903], [-5.11, 3.832, 0.903], [-2.555, -3.832, 0.903], [-2.555, -1.278, 0.903], [-2.555, 1.278, 0.903], [-5.11, -3.832, 0.903], [-2.555, -6.387, 0.903], [-3.832, -3.832, 1.807], [-3.832, -1.278, 1.807], [-3.832, 1.278, 1.807], [-6.387, -1.278, 1.807], [-1.278, -3.832, 1.807], [-1.278, -1.278, 1.807], [-1.278, 1.278, 1.807], [-6.387, -3.832, 1.807], [-3.832, -2.555, 2.71], [-3.832, 0.0, 2.71], [-3.832, 2.555, 2.71], [-6.387, 0.0, 2.71], [-1.278, -2.555, 2.71], [-1.278, 0.0, 2.71], [-3.832, -5.11, 2.71], [-6.387, -2.555, 2.71], [-2.558, -5.098, 3.616], [-2.562, -2.559, 3.622], [-2.563, -0.012, 3.607], [-5.104, -2.555, 3.615], [-5.106, 0.002, 3.615], [-5.109, 2.558, 3.614], [0.007, -0.009, 3.607], [-2.557, 2.561, 3.606], [-2.564, 1.28, 4.497], [-2.553, -6.386, 4.504], [-2.567, -1.287, 4.514], [-5.105, -1.271, 4.514], [-5.092, 3.837, 4.504], [-5.101, -3.837, 4.517], [-5.115, 1.272, 4.516], [-2.57, -3.828, 4.534], [-1.284, 1.25, 5.349], [-6.374, -1.266, 5.396], [-1.284, -1.315, 5.407], [-3.857, 1.288, 5.399], [-6.358, -3.83, 5.429], [-3.824, -1.291, 5.453], [-3.842, -3.803, 5.464], [-1.297, -3.807, 5.455], [-1.217, -2.535, 6.255], [-1.308, -0.015, 6.264], [-6.372, -2.539, 6.316], [-3.847, 0.014, 6.334], [-3.788, 2.574, 6.35], [-3.814, -5.131, 6.362], [-6.415, -0.027, 6.363], [-3.91, -2.567, 6.384], [-2.575, 0.254, 7.047], [-2.562, -5.602, 7.156], [-2.526, 2.26, 7.084], [-5.118, -2.23, 7.151], [-2.546, -7.612, 7.15], [-5.217, 2.63, 7.266], [-5.132, 0.073, 7.357], [-2.388, -2.928, 7.855], [-2.519, 1.233, 8.099], [-5.167, 3.959, 8.105], [-5.34, 1.355, 8.162], [-5.065, -1.243, 8.224], [-4.025, 2.515, 9.241], [-0.926, 0.389, 9.188], [-6.254, 0.057, 9.488], [-4.031, -1.649, 10.068], [-3.733, -4.381, 9.938], [-1.07, -1.491, 11.363], [-5.744, -3.637, 11.736], [-4.579, 1.437, 12.049], [-3.709, -6.388, 11.939], [-2.473, -3.652, 12.442], [-5.8, -0.962, 12.377], [-3.031, -0.794, 13.296], [-2.81, 2.083, 14.082], [-5.25, 3.679, 14.251], [-5.041, -2.724, 14.556], [-2.623, -5.776, 14.633], [-5.05, 0.712, 15.186], [-2.338, -2.844, 15.339], [-2.147, 0.097, 16.138], [-7.039, -2.448, 16.691], [-5.452, -4.739, 16.946], [-4.152, -1.879, 17.282], [-2.027, -4.867, 17.379]]}}], "notes_on_the_results": {"notes": ["the search could add or remove atoms at the chemical potentials given, as if from a reservoir, and the interface energy includes what that gained; had the two crystals been their only source, with pure elements left over, the same cells would give 3.91 J/m², or less if those elements reacted in turn"]}, "run_times": ["structure search with the learned potential PET-MAD (176 atoms): 1,119 s on 16 vCPUs (AMD EPYC).", "r²SCAN relaxation in our DFT code (176 atoms): 228 s on 16 vCPUs (Intel Xeon).", "r²SCAN single point in our DFT code (176 atoms): 273 s on 16 vCPUs (AMD EPYC)."]}